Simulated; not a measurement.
{"formula": "MgGeTe2", "space_group": "R-3m", "property": "spin–orbit splittings at the band edges", "method": {"name": "r²SCAN with spin–orbit coupling", "program": "dft", "known_error": "In our tests on 11 semiconductors with no atom heavier than tellurium, r²SCAN's split-off energies were typically 5% under the measured ones (in Carrier and Wei, arXiv:cond-mat/0403409), while its gaps are usually too narrow, and its spin splittings have had only one test against measurement (Sakano et al., arXiv:1205.3005)."}, "notes": ["The bands, and so the gap, were made self-consistent with spin–orbit coupling, with no atom moved.", "The crystal has an inversion, which with time reversal keeps every level twofold, so no band's spins are split.", "Coordinates of k are in the reciprocal axes of the conventional cell."], "caution": "The crystal's structure or ground state is in some doubt; see the notes after the results.", "structure": {"cell": {"a": 4.226, "c": 20.531}, "sites": [["Mg", "3a", 0, 0, 0], ["Ge", "3b", 0, 0, 0.5], ["Te", "6c", 0, 0, 0.2508]], "relaxed_in": "r²SCAN+rVV10", "starting_structure": "a calculated one from the Alexandria database"}, "values": {"r²SCAN_gap_without_the_coupling_eV": 0.44, "r²SCAN_gap_with_the_coupling_eV": 0.38, "valence_top_at": "zone-boundary point k = (0, 0, 1.5)", "conduction_bottom_at": "zone-boundary point k = (0.5, 0, 0.5)", "valence_spin_splitting_meV": 0, "valence_spin_splitting_coefficient_α_eV_Å": 0, "conduction_spin_splitting_meV": 0, "conduction_spin_splitting_coefficient_α_eV_Å": 0}, "ground_state": {"method": "r²SCAN+rVV10", "program": "dft", "energy_above_hull_meV_per_atom": 80, "magnetic_order": "none"}, "notes_on_the_results": {"notes": ["Without the coupling, neither edge is a threefold level that lies clear of the other bands, so no split-off energy is given.", "The remaining notes are on the crystal's structure and ground state.", "In r²SCAN+rVV10, a gap as narrow as this crystal's is often half the real one, or less."]}, "run_times": {"this_property": ["r²SCAN single point, 2 runs (4 atoms): 5 s (108 k-points) and 5 s (392 k-points) on 4 vCPUs (AMD EPYC).", "r²SCAN single point with band energies, 4 runs (4 atoms, 242 k-points): from 5 s (bands at 19 k-points) to 9 s (bands at 150 k-points) on 4 vCPUs (AMD EPYC), summing to 28 s.", "r²SCAN+SOC single point with band energies (4 atoms, 196 k-points, with a search for the band edges over many further k-points): 7 s on 16 vCPUs (AMD EPYC).", "Together these used 4.4 vCPU-minutes."]}}